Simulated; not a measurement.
{"film": "amorphous Zn₂SiO₄", "gas": "HCl", "bond": "Zn–O", "reaction": "Zn–O + HCl → Zn–Cl + H–O", "method": "Plane-wave PAW DFT in VASP 6.6.1, at Γ, in fixed periodic cells with one molecule and no spin. The learned potential PET-MAD, with D3(BJ), proposed paths from each bond's roomiest sides, chose the bonds that DFT repeats, and chose the optimiser's steps. r²SCAN+rVV10 converged every minimum and saddle on its own forces at 400 eV, and relaxed down both sides of each saddle. Vibrations, and the energies that an outcome or a doubt quotes, are also at those settings. The other energies are single points at those structures, at 600 eV and with harder PAW datasets for most non-metals, in r²SCAN+rVV10, r²SCAN, rev-vdW-DF2 and PBE0-D3(BJ), of which the last three may prefer other structures. The top and the products were also tried as a triplet and with opposed spins, in r²SCAN+rVV10.", "cells": "The film is modelled by 5 periodic cells, with no surface, which were chosen from 8 for a low energy and a wide gap. They were quenched from the melt, with springs to keep hot anions from pairing: 5 by the learned potential NEP89, under 1 GPa, at a median of about 8 K/ps. The learned potential PET-MAD-S 1.6 then annealed each briefly and kept whichever of 320 or more local disturbances lowered it, and r²SCAN+rVV10 relaxed it to zero stress. This record uses 3 of them, with their atoms relaxed again in VASP.", "atoms_in_a_cell": {"O": 64, "Si": 16, "Zn": 32}, "check_against_measurements": "These reactions missed our check against the literature, which is thin, and covers only H₂O and H₂ at Si–O, Ge–O, Si–Si and Si–N. With zero-point energies, r²SCAN+rVV10's lowest energies of reaction were 0.5 to 1.6 eV under four measured enthalpies, in silica, a sodium silicate and amorphous silicon, with one sign right. That mean error of 1.1 eV, or 530% of their size, misses both our first mark of 35% and the looser 0.3 eV that replaced it. Looking afterwards, we found each measured value between our lowest and typical ones, so these quickly made cells' most strained bonds are probably weaker than those that such measurements see. Only two of three measured orders were right, as H₂ came out harder to free from silicon than from its nitride. Two barriers met their mark of 25% on average, which says little: H₂'s release from silicon was 36% too high, and SiO₂'s typical barrier for H₂O matched a value that a model only extrapolates from the growth of cracks.", "known_errors": "In 14 such reactions of small molecules, all four functionals put the top too low against CCSD(T), by 0.16 to 0.23 eV on average (12 to 18%). So their agreement doesn't bound the error, and a rate may be 10³ to 10⁴ times too high at 25 °C, though tunnelling would raise the true one. Their energies of reaction were 0.03 to 0.05 eV off (4 to 8%). At 26 bonds in films, none of them a sulphide or selenide, our second DFT code agreed in r²SCAN+rVV10 to about 0.01 eV (1 to 2%). So did a 2×2×2 mesh, but for In₂O₃ and silicon's Si–Si, where it was 0.05 to 0.08 eV higher (3 to 13%). The search can miss the molecule's lowest pose near a bond, which leaves a barrier too low. The rest is by the learned potential. In a cell twice as wide, tops moved by 0.05 eV on average (3%) and products by 0.08 eV (13%), mostly down. The choice of random bonds leaves a typical value unsure by about 0.2 eV (11% of a top, and 27% of an energy of reaction), and a lowest value depends on these cells' few most strained bonds. The search is less sure in a film with a metal. In three of six such cases, twice the effort found a top or products 0.3 to 0.4 eV lower (about half the lowest values' mean size). It moved medians by up to 0.4 eV (45% of their mean size) for H₂O, and by up to 1.9 eV (160%) for HBr in Al₂O₃, so a large molecule's typical values in a dense film mean little.", "definitions": "The molecule H–Y splits across one of the film's bonds M–X, to give M–Y and X–H. Here M is Zn, X is O, and Y is the molecule's Cl. At a metal, Y usually ends among several cations, of which M is only one and needn't be the nearest, so a film's different bonds can give much the same products. Energies over the free gas include the strain of making room in a cell of fixed volume, which a surface would spare, and which can outweigh the bonds' own energies in a dense film or for a large molecule. The molecule reacts alone, inside the film. A second molecule, a surface, a charge or a radical can lower the barrier greatly. Other reactions, as where H goes to an atom that isn't bonded to M, weren't searched, and may be easier or end lower. These products too may lie lower once they have moved further apart. The top is the path's highest saddle, and the barrier counts from the lowest minimum found before it, which is usually the intact molecule near the bond or bound to M. Its way through the film to that minimum isn't included, and may be the slower step. The potential also proposed other forms of the molecule and of the products near the path's two ends, and the ways between those and the path weren't followed. The energy of reaction is that of the products' lowest form found. Where the film relaxed lower once the gas was taken away, energies count from that. Rates are for one bond, by harmonic transition-state theory, with no tunnelling or back reaction. Only the molecule, M, X and X's own H vibrate, none more softly than 60 cm⁻¹. A prefactor goes with the barrier as given, and so holds the zero-point term. The rate at 1 bar is the rate once there times the chance that a molecule is there, in equilibrium with an ideal gas, and free energies have each gas at 1 bar. The film needn't last at these temperatures.", "search": "The cells have 352 such bonds. The potential searched 24 at random, and 24 more whose tops or products were their cell's lowest in a quicker look at the rest. At the random ones it found the molecule falling apart once it was put there at 13, products that didn't last at 4, the molecule splitting at another bond first at 4, no path at 2 and other bonds reacting too or instead at 1. Those counts aren't DFT's.", "summary_eV": {"the lowest top over the free gas": {"note": "Of the 6 bonds studied, the molecule falls apart with no barrier once it's put there at 4, splits at another bond first at 1 and falls apart from a start with the bond already open at 1. The lowest start from which it falls apart lies about 1.0 eV under the free gas, in r²SCAN+rVV10. By the potential, the molecule splits at another bond first at 4 of 24 random bonds, so it may have easier ways to react."}, "the barrier at the bond with the lowest top": {"note": "Of the 6 bonds studied, the molecule falls apart with no barrier once it's put there at 4, splits at another bond first at 1 and falls apart from a start with the bond already open at 1. By the potential, the molecule splits at another bond first at 4 of 24 random bonds, so it may have easier ways to react."}, "the lowest energy of reaction": {"r²SCAN+rVV10": -2.2, "r²SCAN": -1.83, "rev-vdW-DF2": -1.88, "PBE0-D3(BJ)": -2.17, "note": "M and X stay bonded."}, "a typical top over the free gas": {"note": "Of the 3 typical bonds studied, the molecule falls apart with no barrier once it's put there at 3."}, "a typical barrier": {"note": "None is given at a metal, where it would mostly measure dragging a bound molecule from another cation to a crowded bond."}, "a typical energy of reaction": {"r²SCAN+rVV10": 0.31, "r²SCAN": 0.7, "rev-vdW-DF2": 0.6, "PBE0-D3(BJ)": 0.33, "note": "It's over 3 bonds. The potential found a path of this reaction's own at only 13 of 24 random bonds. M and X stay bonded at 1 of them. A doubt at one of them: With the gas taken from the path's start, the film relaxes to a form 0.42 eV over its first, so energies over the bare film may be too high by as much. A doubt at one of them: With the gas taken from the path's start, the film relaxes to a form 0.10 eV over its first, so energies over the bare film may be too high by as much."}}, "methods_agree_on": {"the sign of the lowest energy of reaction": true, "the sign of a typical energy of reaction": true, "the order of their energies of reaction": true}, "bonds": [{"cell": 1, "atoms_M_and_X": [85, 59], "chosen_for": "being typical", "no_result": "r²SCAN+rVV10 gave no result here. The products fell back."}, {"cell": 2, "atoms_M_and_X": [86, 38], "chosen_for": "being typical", "outcome": "Once put beside the bond, the molecule falls apart with no barrier. It was let go from a structure that the potential had relaxed with the molecule held together, which is no minimum, and which r²SCAN+rVV10 at 400 eV puts about 1.6 eV over the free gas. The products' lowest form is 0.06 eV under the path's own end.", "over_the_free_gas_and_the_bare_film_eV": {"products": {"r²SCAN+rVV10": 0.7, "r²SCAN": 1.1, "rev-vdW-DF2": 1.04, "PBE0-D3(BJ)": 0.81}}, "r²SCAN+rVV10": {"zero-point_energies_to_add_eV": {"products": 0.16}, "bare_film": {"M's_neighbours_Å": "O 1.93, O 1.95, O 1.98, O 2.02", "X's_neighbours_Å": "Si 1.64, Zn 1.94, Zn 1.95", "angles_at_X_from_M_degrees": [109, 135], "distances_Å": {"M–X": 1.95}, "Bader_charges": {"M": 1.37, "X": -1.47}, "gap_at_Γ_eV": {"r²SCAN+rVV10": 2.75, "PBE0-D3(BJ)": 4.85}}, "products": {"distances_Å": {"M–X": 2.92, "M–Y": 2.35, "Y–H": 2.68, "X–H": 1.0}, "Bader_charges": {"M": 1.31, "X": -1.47, "Y": -0.61, "H": 0.65}, "Y's_neighbours_Å": "Zn 2.35, Zn 2.37, Zn 2.39", "other_bonds_changed": {"made": {"O–Zn": 3, "Zn–Cl(Y)": 2}, "parted": {"O–Zn": 2}}, "gap_at_Γ_eV": {"r²SCAN+rVV10": 2.75, "PBE0-D3(BJ)": 4.83}}, "atoms_about_M_in_the_products_Å": "Zn(M) 0.00 0.00 0.00; O -0.14 1.50 1.19; O -1.51 -1.03 0.60; O -0.54 0.35 -1.85; Cl(Y) 1.90 -0.68 1.21; H(H) 1.45 -1.60 -1.27; O 0.29 -2.73 -0.67; O(X) 2.27 -1.08 -1.50; Zn 1.16 1.11 2.62; Zn 1.68 -3.03 1.24; Zn 2.53 0.44 -2.75; Zn 0.01 -0.90 -3.74; Si -0.12 -3.28 -2.13; O 0.95 -0.45 3.90; Si 3.61 -2.03 -1.14; O 3.21 -3.12 -0.02; O 1.11 -3.23 -3.19; O 1.99 -0.61 -4.32; O 4.73 -1.09 -0.44; O 3.92 -2.71 -2.58", "rates": {"25 °C": {"free_energy_of_reaction_eV": 1.31}, "400 °C": {"free_energy_of_reaction_eV": 1.93}, "900 °C": {"free_energy_of_reaction_eV": 2.72}}}}, {"cell": 2, "atoms_M_and_X": [87, 23], "chosen_for": "being typical", "outcome": "Once put beside the bond, the molecule falls apart with no barrier. It was let go from a structure that the potential had relaxed with the molecule held together, which is no minimum, and which r²SCAN+rVV10 at 400 eV puts about 2.0 eV over the free gas. The products' lowest form is 0.12 eV under the path's own end.", "over_the_free_gas_and_the_bare_film_eV": {"products": {"r²SCAN+rVV10": 0.31, "r²SCAN": 0.7, "rev-vdW-DF2": 0.52, "PBE0-D3(BJ)": 0.27}}, "r²SCAN+rVV10": {"zero-point_energies_to_add_eV": {"products": 0.18}, "bare_film": {"M's_neighbours_Å": "O 1.93, O 2.00, O 2.17, O 2.21, O 2.26", "X's_neighbours_Å": "Zn 1.96, Zn 1.99, Zn 2.00, Zn 2.03", "angles_at_X_from_M_degrees": [87, 119, 126], "distances_Å": {"M–X": 2.0}, "Bader_charges": {"M": 1.34, "X": -1.26}, "gap_at_Γ_eV": {"r²SCAN+rVV10": 2.75, "PBE0-D3(BJ)": 4.85}}, "products": {"distances_Å": {"M–X": 3.11, "M–Y": 2.23, "Y–H": 3.81, "X–H": 0.98}, "Bader_charges": {"M": 1.29, "X": -1.28, "Y": -0.65, "H": 0.62}, "Y's_neighbours_Å": "Zn 2.23, Zn 2.33", "other_bonds_changed": {"made": {"Zn–Cl(Y)": 1}, "parted": {"O–Zn": 2, "O(X)–Zn": 1}}, "gap_at_Γ_eV": {"r²SCAN+rVV10": 2.76, "PBE0-D3(BJ)": 4.81}}, "atoms_about_M_in_the_products_Å": "Zn(M) 0.00 0.00 0.00; O -0.64 1.36 -1.20; O -1.27 -1.48 0.22; O 2.03 0.08 -0.37; Cl(Y) 0.64 1.18 1.79; Si -2.29 -1.42 -1.07; Zn -0.55 0.36 -2.90; O -1.20 -1.45 -2.32; O -2.18 0.41 2.06; O(X) 0.07 -1.73 2.59; Zn -1.84 -1.48 2.10; Si 3.05 1.27 0.06; O 1.35 -3.23 0.39; O 2.31 2.75 0.03; Zn -0.12 -3.59 1.50; Zn 2.05 -1.53 3.00; H(H) 0.00 -2.19 3.45; Zn 0.22 3.19 2.89; O -0.78 1.68 4.07; O 2.33 0.25 3.93; Si 3.26 1.40 3.11; O 2.53 2.85 3.26; O -0.66 -4.08 3.37; O 1.62 -2.76 4.46; O 0.13 -0.92 5.76; Si -2.07 -3.82 4.11; Zn 1.01 -4.65 4.24; Si 1.33 -2.03 5.90", "rates": {"25 °C": {"free_energy_of_reaction_eV": 0.95}, "400 °C": {"free_energy_of_reaction_eV": 1.57}, "900 °C": {"free_energy_of_reaction_eV": 2.37}}}, "doubts": ["Some of these results are doubtful; see the notes after them."], "notes_on_the_results": {"doubts": ["With the gas taken from the path's start, the film relaxes to a form 0.42 eV over its first, so energies over the bare film may be too high by as much."]}}, {"cell": 3, "atoms_M_and_X": [87, 9], "chosen_for": "being typical", "outcome": "Once put beside the bond, the molecule falls apart with no barrier. It was let go from a structure that the potential had relaxed with the molecule held together, which is no minimum, and which r²SCAN+rVV10 at 400 eV puts about 1.8 eV over the free gas. The products' lowest form is 1.07 eV under the path's own end. M and X stay bonded in the products.", "over_the_free_gas_and_the_bare_film_eV": {"products": {"r²SCAN+rVV10": -0.07, "r²SCAN": 0.31, "rev-vdW-DF2": 0.24, "PBE0-D3(BJ)": -0.1}}, "r²SCAN+rVV10": {"zero-point_energies_to_add_eV": {"products": 0.1}, "bare_film": {"M's_neighbours_Å": "O 1.87, O 1.97, O 1.98, O 2.27", "X's_neighbours_Å": "Si 1.64, Zn 1.87, Zn 1.96", "angles_at_X_from_M_degrees": [111, 127], "distances_Å": {"M–X": 1.87}, "Bader_charges": {"M": 1.36, "X": -1.45}, "gap_at_Γ_eV": {"r²SCAN+rVV10": 2.74, "PBE0-D3(BJ)": 4.85}}, "products": {"distances_Å": {"M–X": 2.04, "M–Y": 2.61, "Y–H": 3.55, "X–H": 1.1}, "Bader_charges": {"M": 1.38, "X": -1.51, "Y": -0.68, "H": 0.66}, "Y's_neighbours_Å": "Zn 2.39, Zn 2.61", "other_bonds_changed": {"made": {"O–Zn": 8, "O–Zn(M)": 1, "Zn–Cl(Y)": 1}, "parted": {"O(X)–Zn": 1, "O–Zn": 4}}, "gap_at_Γ_eV": {"r²SCAN+rVV10": 2.58, "PBE0-D3(BJ)": 4.7}}, "atoms_about_M_in_the_products_Å": "Zn(M) 0.00 0.00 0.00; O(X) -0.90 -0.82 -1.63; O 0.80 -1.67 0.91; O -0.44 1.71 -1.08; O 0.93 1.49 1.34; O 2.03 0.47 -0.82; H(H) -0.21 -1.61 -1.95; Cl(Y) -2.31 -0.88 0.82; Si 2.24 1.62 0.35; Zn -2.22 1.87 -0.41; Zn 0.61 -3.30 -0.30; Si -2.44 -0.87 -2.15; O 0.61 -2.49 -2.19; O -3.24 0.45 -1.54; O -0.84 -2.12 2.91; O 0.24 1.02 -3.60; O -3.09 -2.32 -1.92; Si 1.65 -2.26 -3.40; O -2.41 -0.44 -3.74; Zn -0.63 -0.60 -4.57; Zn -3.84 -0.97 2.66; Zn -4.83 0.02 -0.43", "rates": {"25 °C": {"free_energy_of_reaction_eV": 0.48}, "400 °C": {"free_energy_of_reaction_eV": 1.09}, "900 °C": {"free_energy_of_reaction_eV": 1.87}}}, "doubts": ["Some of these results are doubtful; see the notes after them."], "notes_on_the_results": {"doubts": ["With the gas taken from the path's start, the film relaxes to a form 0.10 eV over its first, so energies over the bare film may be too high by as much."]}}, {"cell": 3, "atoms_M_and_X": [92, 31], "chosen_for": "a low top", "outcome": "Once put beside the bond, the molecule falls apart with no barrier. It was let go from a structure that the potential had relaxed with the molecule held together, which is no minimum, and which r²SCAN+rVV10 at 400 eV puts about 0.1 eV under the free gas. By its atoms' positions, the film at the products is in another of this cell's known forms, which with no gas lies 0.22 eV under this bond's reference, so that energy counts from that form. The steps' energies, and any difference from the path's start or end, don't allow for that.", "over_the_free_gas_and_the_bare_film_eV": {"products": {"r²SCAN+rVV10": -1.55, "r²SCAN": -1.19, "rev-vdW-DF2": -1.22, "PBE0-D3(BJ)": -1.53}}, "r²SCAN+rVV10": {"zero-point_energies_to_add_eV": {"products": 0.15}, "bare_film": {"M's_neighbours_Å": "O 1.98, O 1.99, O 2.01, O 2.04, O 2.29", "X's_neighbours_Å": "Si 1.66, Zn 1.95, Zn 2.04", "angles_at_X_from_M_degrees": [104, 125], "distances_Å": {"M–X": 2.04}, "Bader_charges": {"M": 1.39, "X": -1.47}, "gap_at_Γ_eV": {"r²SCAN+rVV10": 2.74, "PBE0-D3(BJ)": 4.85}}, "products": {"distances_Å": {"M–X": 2.57, "M–Y": 2.52, "Y–H": 2.02, "X–H": 0.99}, "Bader_charges": {"M": 1.35, "X": -1.44, "Y": -0.64, "H": 0.62}, "Y's_neighbours_Å": "Zn 2.33, Zn 2.52", "other_bonds_changed": {"made": {"O–Zn": 4, "Zn–Cl(Y)": 1}, "parted": {"O–Zn": 2}}, "gap_at_Γ_eV": {"r²SCAN+rVV10": 2.69, "PBE0-D3(BJ)": 4.81}}, "atoms_about_M_in_the_products_Å": "Zn(M) 0.00 0.00 0.00; O 0.06 1.93 0.04; O 1.26 -0.80 1.26; O -0.28 -0.06 -1.94; H(H) -1.36 -1.90 -0.07; Cl(Y) -2.39 -0.36 0.71; O(X) -0.66 -2.42 -0.54; O 2.20 0.66 -1.33; Si 0.46 -1.00 2.70; Zn 1.02 2.21 -1.71; O -0.62 -2.14 2.34; Zn 0.32 -3.40 1.12; Si -1.37 -2.94 -2.02; Zn -3.65 1.59 0.94; O -0.25 -2.71 -3.18; O -2.74 -2.26 -2.33; Zn -2.35 -3.00 2.25; O -1.23 -4.49 1.54; O -1.53 -4.51 -1.70", "rates": {"25 °C": {"free_energy_of_reaction_eV": -0.97}, "400 °C": {"free_energy_of_reaction_eV": -0.4}, "900 °C": {"free_energy_of_reaction_eV": 0.34}}}}, {"cell": 3, "atoms_M_and_X": [106, 3], "chosen_for": "a low top and low products", "outcome": "By DFT, the molecule splits at another bond first, so only these products are given, as DFT relaxed them from the potential's. M and X stay bonded in the products.", "over_the_free_gas_and_the_bare_film_eV": {"products": {"r²SCAN+rVV10": -2.2, "r²SCAN": -1.83, "rev-vdW-DF2": -1.88, "PBE0-D3(BJ)": -2.17}}, "r²SCAN+rVV10": {"zero-point_energies_to_add_eV": {"products": 0.16}, "film_relaxed_lower_by_eV": 0.22, "bare_film": {"M's_neighbours_Å": "O 1.92, O 1.97, O 1.99, O 2.01", "X's_neighbours_Å": "Si 1.62, Zn 1.92, Zn 2.09", "angles_at_X_from_M_degrees": [94, 153], "distances_Å": {"M–X": 1.92}, "Bader_charges": {"M": 1.35, "X": -1.49}, "gap_at_Γ_eV": {"r²SCAN+rVV10": 2.67, "PBE0-D3(BJ)": 4.79}}, "products": {"distances_Å": {"M–X": 2.03, "M–Y": 2.57, "Y–H": 4.03, "X–H": 1.02}, "Bader_charges": {"M": 1.35, "X": -1.48, "Y": -0.62, "H": 0.67}, "Y's_neighbours_Å": "Zn 2.35, Zn 2.46, Zn 2.57", "other_bonds_changed": {"made": {"O–Zn": 4, "Zn–Cl(Y)": 2}, "parted": {"O(X)–Zn": 1, "O–Zn": 3}}, "gap_at_Γ_eV": {"r²SCAN+rVV10": 2.77, "PBE0-D3(BJ)": 4.89}}, "atoms_about_M_in_the_products_Å": "Zn(M) 0.00 0.00 0.00; O -1.82 -0.29 -0.65; O 1.29 -1.39 -0.66; O(X) 1.74 0.66 0.82; O -0.75 -0.05 1.90; H(H) 1.76 0.12 1.68; Cl(Y) -0.03 2.26 -1.22; Zn 2.83 -0.36 -1.29; Zn -0.21 -1.69 2.85; Si 2.91 1.83 0.77; O 1.66 -0.65 3.04; O 0.56 2.06 3.04; O 3.49 1.75 -0.76; Zn 2.13 2.64 -2.07; O 2.33 3.29 1.11; O 2.92 -2.58 1.87; O 3.98 1.31 1.86; Zn 1.66 0.97 4.19; Si 2.63 -1.92 3.32; Zn -1.28 4.37 -1.10", "rates": {"25 °C": {"free_energy_of_reaction_eV": -1.6}, "400 °C": {"free_energy_of_reaction_eV": -1.0}, "900 °C": {"free_energy_of_reaction_eV": -0.22}}}}, {"cell": 3, "atoms_M_and_X": [110, 53], "chosen_for": "a low top", "outcome": "With the bond already open, the molecule falls apart. It was let go from a structure that the potential had relaxed with the molecule held together, which is no minimum, and which r²SCAN+rVV10 at 400 eV puts about 1.0 eV under the free gas. The products' lowest form is 0.08 eV under the path's own end. In the settled film from which these energies count, M and X have parted with no gas.", "over_the_free_gas_and_the_bare_film_eV": {"products": {"r²SCAN+rVV10": -2.02, "r²SCAN": -1.66, "rev-vdW-DF2": -1.7, "PBE0-D3(BJ)": -2.01}}, "r²SCAN+rVV10": {"zero-point_energies_to_add_eV": {"products": 0.12}, "film_relaxed_lower_by_eV": 0.22, "bare_film": {"M's_neighbours_Å": "O 1.87, O 1.89, O 1.90", "X's_neighbours_Å": "Si 1.62, Zn 1.93, Zn 2.04", "angles_at_X_from_M_degrees": [64, 113, 139], "distances_Å": {"M–X": 3.36}, "Bader_charges": {"M": 1.32, "X": -1.47}, "gap_at_Γ_eV": {"r²SCAN+rVV10": 2.67, "PBE0-D3(BJ)": 4.8}}, "products": {"distances_Å": {"M–X": 3.15, "M–Y": 2.31, "Y–H": 2.65, "X–H": 1.04}, "Bader_charges": {"M": 1.3, "X": -1.49, "Y": -0.63, "H": 0.69}, "Y's_neighbours_Å": "Zn 2.31, Zn 2.39", "other_bonds_changed": {"made": {"O–Zn": 3, "Zn–Cl(Y)": 1}, "parted": {"O–Zn": 2}}, "gap_at_Γ_eV": {"r²SCAN+rVV10": 2.67, "PBE0-D3(BJ)": 4.79}}, "atoms_about_M_in_the_products_Å": "Zn(M) 0.00 0.00 0.00; O -0.23 0.70 -1.80; O 1.51 0.98 0.78; O -1.47 -0.12 1.30; Cl(Y) 1.17 -1.98 -0.17; Si -1.17 -0.23 -2.75; O(X) -0.74 -1.81 -2.47; O -2.66 -0.12 -2.15; H(H) 0.16 -2.31 -2.60; Zn 3.42 -1.75 -0.96; Zn -2.23 -3.09 -2.32; O -1.15 0.16 -4.31; O 1.12 -3.25 -3.20; Zn 1.29 -4.46 1.14; O 1.49 -0.71 -4.68; O 3.04 -3.69 1.39; Zn 0.72 -2.52 -4.91; O -2.75 -2.42 -4.24; Si 2.43 -4.16 -2.91", "rates": {"25 °C": {"free_energy_of_reaction_eV": -1.45}, "400 °C": {"free_energy_of_reaction_eV": -0.84}, "900 °C": {"free_energy_of_reaction_eV": -0.06}}}}], "run_times": ["r²SCAN+rVV10 relaxation of the film alone, in VASP, 3 runs (112 atoms): 537 to 803 s each on 16 vCPUs (AMD EPYC, Intel Xeon).", "a search for the reaction's paths with the learned potential PET-MAD and D3(BJ), 3 runs (114 atoms): 4,927 to 11,494 s each on 8 vCPUs (AMD EPYC, Intel Xeon).", "r²SCAN+rVV10 search for the saddle and its two sides, in VASP, with the learned potential PET-MAD choosing the steps, 7 runs (114 atoms): 977 to 10,225 s each on 16 vCPUs (AMD EPYC, Intel Xeon).", "r²SCAN+rVV10 relaxation of the products, in VASP, with the learned potential PET-MAD choosing the steps, 7 runs (114 atoms): 311 to 792 s each on 16 vCPUs (AMD EPYC, Intel Xeon).", "r²SCAN+rVV10 relaxation of the film once the gas is taken out, in VASP, with the learned potential PET-MAD choosing the steps, 7 runs (112 atoms): 634 to 2,046 s each on 16 vCPUs (AMD EPYC, Intel Xeon).", "single points in r²SCAN+rVV10, then rev-vdW-DF2, then r²SCAN, then PBE0-D3(BJ), in VASP, 12 runs (2 to 114 atoms): 176 to 4,641 s each on 16 vCPUs (AMD EPYC, Intel Xeon).", "r²SCAN+rVV10 vibrations of the reacting atoms, by finite differences, in VASP, 12 runs (112 to 114 atoms): 1,285 to 3,317 s each on 16 vCPUs (AMD EPYC, Intel Xeon).", "r²SCAN+rVV10 single points with no spin, opposed spins and as a triplet, in VASP, 6 runs (114 atoms): 1,246 to 3,866 s each on 16 vCPUs (AMD EPYC, Intel Xeon).", "r²SCAN+rVV10 relaxation and vibrations of the free gas, in VASP (2 atoms): 303 s on 16 vCPUs (Intel Xeon)."]}